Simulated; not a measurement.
{"formula": "La4GeAs2S", "space_group": "P2/m", "property": "band gap", "method": {"name": "HSE06, without phonons or spin–orbit coupling", "program": "dft", "known_error": "In our tests HSE06 closed several narrow gaps, of up to 0.3 eV, and an optical one of 0.75 eV. A zero can also be false where the real crystal has a lower symmetry."}, "notes": ["The calculation keeps the crystal's symmetry, so it could miss a gap that needs orbitals or charges to order, or atoms to pair."], "values": {"band_gap_eV": 0.0}, "structure": {"cell": {"a": 7.498, "b": 4.328, "c": 7.513, "beta": 109.38}, "sites": [["La", "2m", 0.248, 0, 0.7499], ["La", "2n", 0.2506, 0.5, 0.2495], ["Ge", "1a", 0, 0, 0], ["As", "1f", 0, 0.5, 0.5], ["As", "1g", 0.5, 0, 0.5], ["S", "1e", 0.5, 0.5, 0]], "relaxed_in": "r²SCAN+rVV10", "starting_structure": "a calculated one from the Alexandria database"}, "ground_state": {"method": "r²SCAN+rVV10", "program": "dft", "energy_above_hull_meV_per_atom": 20, "band_gap_eV": 0.0, "magnetic_order": "none"}, "run_times": {"this_property": ["HSE06 single point with band energies (8 atoms, 72 k-points, bands at 7 k-points): 31 s on 16 vCPUs (AMD EPYC)."]}}